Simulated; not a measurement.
{"formula": "C18H32MnN2O8P2", "space_group": "P-1", "property": "dielectric response", "method": {"name": "r²SCAN+rVV10 finite displacements for the vibrations and the Born charges, by forces and Berry phases, and HSE06 perturbation theory for the electronic permittivity, at 0 K, in its magnetic order", "program": "dft", "known_error": "In our tests of this method on magnetic insulators in which HSE06 gave a value, most of them with a U, the electronic permittivity was typically 5% from the measured one (12 crystals, whose mean errors reached 10%), and the static one typically 7% (15, many measured at room temperature, whose mean errors reached 21%), but no tested crystal was molecular or hydrogen-bonded or was made of layers or chains."}, "notes": ["Perturbation theory here doesn't take r²SCAN with spin, so the electronic permittivity is HSE06's, on the same structure.", "Any group that turns in the real crystal, and would add to the static permittivity, is held here in one orientation.", "The indices and the reflectance, at normal incidence, hold well below the gap and above the vibrations, and the polarisability is by Clausius and Mossotti's relation. A single permittivity is a mean over directions, and the single index and the reflectance follow from the mean electronic permittivity. The principal indices are listed lowest first, and the birefringence is their spread.", "Tensors have x along a and y in the plane of a and b, and a Born tensor is that of the atom at its site's listed position, with a row for each direction of the field. An element's sites are numbered in the structure's order.", "The listed frequencies are harmonic, at Γ and transverse, with each degenerate set given once. Stability away from Γ wasn't calculated.", "The remaining notes are on the crystal's structure and ground state.", "Without a U, the gap in r²SCAN+rVV10 of a compound with moments on an open d shell can be several times too narrow.", "r²SCAN+rVV10 can choose the wrong magnetic order, or give one to a crystal that really has none."], "caution": "Some of these results are doubtful; see the notes after them.", "structure": {"cell": {"a": 6.561, "b": 8.665, "c": 10.166, "alpha": 78.41, "beta": 84.64, "gamma": 80.74}, "sites": [["N", "2i", 0.1971, 0.9823, 0.8096], ["H", "2i", 0.0271, 0.0884, 0.2838], ["H", "2i", 0.0227, 0.5227, 0.8123], ["H", "2i", 0.032, 0.5389, 0.636], ["H", "2i", 0.0251, 0.2871, 0.0374], ["H", "2i", 0.0766, 0.349, 0.7416], ["H", "2i", 0.1712, 0.9213, 0.4972], ["H", "2i", 0.1885, 0.7221, 0.3866], ["H", "2i", 0.2587, 0.2479, -0.0084], ["H", "2i", 0.2699, 0.5279, 0.4763], ["H", "2i", 0.3184, 0.5113, 0.9571], ["H", "2i", 0.3126, 0.2975, 0.3676], ["H", "2i", 0.3453, 0.3167, 0.191], ["H", "2i", 0.3373, 0.9379, 0.32], ["H", "2i", 0.4465, 0.0466, 0.8857], ["H", "2i", 0.4527, 0.6357, 0.3747], ["H", "2i", 0.5337, 0.3715, 0.2802], ["Mn", "1a", 0, 0, 0], ["C", "2i", 0.0152, 0.5327, 0.2679], ["C", "2i", 0.1256, 0.9476, 0.7015], ["C", "2i", 0.2385, 0.9533, 0.5792], ["C", "2i", 0.2475, 0.5397, 0.2642], ["C", "2i", 0.2932, 0.6115, 0.3821], ["C", "2i", 0.3681, 0.3718, 0.2751], ["C", "2i", 0.3879, 0.021, 0.7974], ["C", "2i", 0.4371, 0.9966, 0.5644], ["C", "2i", 0.4891, 0.9703, 0.3213], ["P", "2i", 0.3278, 0.6655, 0.1075], ["O", "2i", 0.1407, 0.2002, 0.0419], ["O", "2i", 0.2296, 0.8354, 0.1074], ["O", "2i", 0.2325, 0.6062, 0.9908], ["O", "2i", 0.4377, 0.3612, 0.9116]], "relaxed_in": "r²SCAN+rVV10", "starting_structure": "a measured one from the Crystallography Open Database"}, "values": {"static_permittivity": 3.72, "electronic_permittivity": 2.59, "ionic_permittivity": 1.13, "refractive_index": 1.61, "principal_refractive_indices": [1.513, 1.605, 1.702], "birefringence": 0.189, "reflectance_below_the_gap": 0.054, "electronic_polarisability_Å3_per_formula_unit": 46.1, "static_permittivity_tensor": [[3.87, 0, -0.36], [0, 3.63, 0.37], [-0.36, 0.37, 3.66]], "electronic_permittivity_tensor": [[2.65, 0.03, -0.16], [0.03, 2.34, 0.13], [-0.16, 0.13, 2.77]], "born_charges_e": [{"site": "N", "mean": -0.67, "tensor": [[-0.65, 0.23, 0.21], [0.06, -0.49, -0.06], [0.37, -0.35, -0.87]]}, {"site": "H1", "mean": 0.09, "tensor": [[-0.02, -0.06, 0], [-0.04, 0.14, -0.02], [-0.04, -0.07, 0.16]]}, {"site": "H2", "mean": 0.02, "tensor": [[0.04, -0.06, -0.09], [-0.04, 0.02, -0.1], [-0.02, -0.1, -0.02]]}, {"site": "H3", "mean": -0.04, "tensor": [[0, -0.06, 0.11], [-0.02, 0.02, 0.12], [0.04, 0.14, -0.14]]}, {"site": "H4", "mean": 0.57, "tensor": [[0.85, -0.28, 0.07], [-0.28, 0.47, 0.01], [0.12, -0.04, 0.38]]}, {"site": "H5", "mean": 0.0, "tensor": [[0.01, 0.12, 0], [0.06, -0.11, -0.01], [-0.01, 0, 0.11]]}, {"site": "H6", "mean": 0.1, "tensor": [[0.13, -0.09, -0.05], [-0.06, 0.16, -0.05], [-0.06, -0.08, 0.02]]}, {"site": "H7", "mean": -0.01, "tensor": [[0.06, 0.08, -0.01], [0.18, -0.19, -0.03], [0.03, -0.09, 0.08]]}, {"site": "H8", "mean": 0.73, "tensor": [[1.16, 0.36, -0.41], [0.34, 0.44, -0.1], [-0.32, -0.06, 0.58]]}, {"site": "H9", "mean": -0.03, "tensor": [[0.1, -0.05, 0.01], [-0.05, -0.04, 0.06], [0.03, 0.14, -0.17]]}, {"site": "H10", "mean": 0.86, "tensor": [[0.56, -0.53, -0.26], [-0.48, 1.46, 0.5], [-0.29, 0.62, 0.58]]}, {"site": "H11", "mean": -0.05, "tensor": [[0.05, -0.02, 0.07], [-0.07, -0.03, 0.17], [0.11, 0.08, -0.16]]}, {"site": "H12", "mean": 0.05, "tensor": [[0.11, 0.02, -0.02], [0, -0.01, -0.08], [-0.02, -0.07, 0.04]]}, {"site": "H13", "mean": 0.13, "tensor": [[0.02, -0.02, 0.05], [0, 0.21, 0.02], [0.05, 0.02, 0.17]]}, {"site": "H14", "mean": 0.13, "tensor": [[0.16, 0.03, -0.04], [0.05, 0.18, -0.04], [0.01, -0.05, 0.05]]}, {"site": "H15", "mean": 0.0, "tensor": [[-0.19, -0.02, 0.03], [-0.09, 0.1, -0.02], [-0.04, -0.03, 0.08]]}, {"site": "H16", "mean": 0.01, "tensor": [[-0.17, 0.01, -0.03], [0.07, 0.08, 0], [-0.04, -0.02, 0.11]]}, {"site": "Mn", "mean": 2.53, "tensor": [[2.4, -0.5, 0.02], [-0.47, 2.75, -0.31], [-0.23, 0.23, 2.44]]}, {"site": "C1", "mean": 0.04, "tensor": [[0.04, -0.06, 0.07], [0.02, 0.05, -0.01], [-0.07, -0.01, 0.02]]}, {"site": "C2", "mean": 0.25, "tensor": [[0.41, 0.03, -0.4], [0.1, 0.05, -0.02], [0.01, 0.17, 0.3]]}, {"site": "C3", "mean": -0.28, "tensor": [[-0.45, 0.08, 0.43], [-0.02, -0.1, 0.09], [0.14, 0.07, -0.3]]}, {"site": "C4", "mean": -0.22, "tensor": [[-0.14, 0.03, 0.08], [0, -0.24, 0.12], [0.1, 0.1, -0.28]]}, {"site": "C5", "mean": 0.03, "tensor": [[-0.01, -0.03, -0.04], [-0.04, 0.08, -0.07], [0.04, 0.09, 0.01]]}, {"site": "C6", "mean": -0.01, "tensor": [[-0.02, 0.02, -0.06], [-0.06, 0.01, 0], [0.01, -0.07, -0.03]]}, {"site": "C7", "mean": 0.29, "tensor": [[0.18, 0.03, 0.18], [-0.06, 0.09, 0.21], [-0.28, 0.14, 0.59]]}, {"site": "C8", "mean": 0.32, "tensor": [[0.36, 0.06, -0.15], [0.03, 0.08, 0.1], [-0.13, 0.09, 0.5]]}, {"site": "C9", "mean": -0.27, "tensor": [[-0.01, -0.05, -0.08], [0.1, -0.13, -0.22], [0.18, -0.09, -0.69]]}, {"site": "P", "mean": 2.96, "tensor": [[2.87, -0.36, -0.17], [-0.17, 3.06, 0.21], [-0.12, 0, 2.94]]}, {"site": "O1", "mean": -1.24, "tensor": [[-1.6, -0.16, 0.19], [-0.25, -1.12, -0.07], [0.11, -0.05, -0.99]]}, {"site": "O2", "mean": -1.66, "tensor": [[-1.35, 0.55, -0.15], [0.54, -2.31, 0.32], [-0.13, 0.24, -1.33]]}, {"site": "O3", "mean": -1.58, "tensor": [[-1.31, 0.24, -0.13], [0.16, -1.73, -0.66], [-0.25, -0.64, -1.7]]}, {"site": "O4", "mean": -1.74, "tensor": [[-2.4, 0.22, 0.56], [0.25, -1.58, -0.18], [0.57, -0.22, -1.25]]}], "infrared_active_frequencies_cm-1": [56, 63, 70, 75, 84, 92, 121, 123, 156, 162, 190, 205, 210, 215, 228, 233, 254, 271, 287, 306, 318, 330, 339, 352, 382, 409, 420, 463, 497, 524, 528, 614, 638, 650, 689, 755, 775, 802, 820, 839, 873, 883, 948, 955, 959, 966, 1005, 1009, 1027, 1031, 1037, 1059, 1061, 1072, 1131, 1152, 1218, 1222, 1231, 1242, 1274, 1291, 1348, 1372, 1377, 1405, 1437, 1464, 1469, 1471, 1477, 1487, 1504, 1510, 1564, 1636, 1671, 2735, 3001, 3008, 3011, 3075, 3078, 3086, 3093, 3106, 3110, 3156, 3190, 3206, 3230, 3283, 3523], "permittivity_that_each_adds": [0.03, 0.01, 0.03, 0.03, 0.1, 0.08, 0.05, 0.06, 0.01, 0.04, 0.07, 0.01, 0.04, 0.03, 0.01, 0.02, 0.01, 0.04, 0.03, 0.01, 0.03, 0.0, 0.02, 0.0, 0.0, 0.0, 0.01, 0.01, 0.04, 0.01, 0.02, 0.02, 0.01, 0.01, 0.0, 0.0, 0.04, 0.02, 0.0, 0.0, 0.0, 0.02, 0.01, 0.0, 0.0, 0.0, 0.0, 0.0, 0.0, 0.0, 0.0, 0.0, 0.02, 0.0, 0.04, 0.01, 0.0, 0.0, 0.0, 0.0, 0.01, 0.0, 0.0, 0.0, 0.0, 0.0, 0.0, 0.0, 0.0, 0.0, 0.0, 0.0, 0.0, 0.0, 0.0, 0.0, 0.0, 0.03, 0.0, 0.0, 0.0, 0.0, 0.0, 0.0, 0.0, 0.0, 0.0, 0.0, 0.0, 0.0, 0.0, 0.01, 0.0], "other_optical_frequencies_cm-1": [53, 63, 77, 90, 103, 109, 122, 142, 160, 173, 199, 208, 219, 231, 232, 269, 281, 294, 314, 318, 337, 356, 371, 393, 402, 421, 431, 476, 498, 520, 586, 614, 657, 674, 754, 768, 783, 811, 840, 871, 895, 906, 930, 949, 958, 966, 996, 1011, 1021, 1022, 1035, 1038, 1104, 1113, 1154, 1219, 1222, 1241, 1247, 1300, 1312, 1318, 1348, 1368, 1379, 1406, 1446, 1462, 1470, 1473, 1488, 1495, 1506, 1543, 1599, 1632, 1674, 2649, 3001, 3008, 3013, 3075, 3076, 3085, 3095, 3106, 3110, 3156, 3189, 3209, 3229, 3283, 3525], "highest_polar_longitudinal_frequency_cm-1": 3532}, "ground_state": {"method": "r²SCAN+rVV10", "program": "dft", "energy_above_hull_meV_per_atom": 115, "magnetic_order": "ferromagnetic", "kind_of_order_is_decided_in_this_method": false}, "notes_on_the_results": {"notes": ["Of the 1.13 that the ions add to the mean permittivity, 0.10 comes from the vibration at 84 cm⁻¹ (kinetic energy 44% C, 31% O and 11% H). The polar vibrations' mean frequency, weighted by what each adds and taken over inverse squares, is 149 cm⁻¹. That leaves out those under 70 cm⁻¹, which together add only 0.03.", "The lowest optical vibration's kinetic energy is 69% C and 23% H, and the highest one's 94% H.", "The lowest vibration at Γ, at 53 cm⁻¹, is too near zero to tell whether the crystal would distort.", "A proton lies in a short hydrogen bond, which harmonic vibrations describe poorly.", "Where the gap without exact exchange is narrow or closed, as it is here, HSE06's electronic permittivity can be far off.", "The structure's symmetry forbids piezoelectricity.", "For comparison, the crystal was relaxed again and calculated wholly in PBEsol, with a U of 3.9 eV on Mn, without dispersion forces. Its volume there is 10.6% larger. Its gap on the k-mesh is then 1.60 eV. That gives a mean electronic permittivity of 2.56 and no firm static one, with the lowest vibration at 28i cm⁻¹. That relaxation, and any run in PBEsol with phonons or Berry phases, count in this record's times, but not in its values.", "The remaining notes are on the crystal's structure and ground state.", "Its volume ends 7% smaller than in the measured structure from which it began. The calculation leaves out thermal and zero-point expansion.", "The magnetic order is undecided, since the lowest states are too close to rank with confidence."]}, "run_times": {"this_property": ["r²SCAN+rVV10 finite-difference Γ-point phonons with their ground state, 2 runs (63 atoms, spin-polarised): 2.3 h (48 k-points) and 6.3 h (168 k-points) on 16 vCPUs (Intel Xeon).", "r²SCAN+rVV10 single point with Berry-phase polarisation, 190 runs (63 atoms, 120 k-points, spin-polarised): 23 s to 3.3 min each on 16 vCPUs, summing to 5.9 h.", "HSE06 single point (63 atoms, 18 k-points, spin-polarised): 2.2 min on 16 vCPUs (Intel Xeon).", "HSE06 DFPT permittivity and Born charges with their ground state (63 atoms, 18 k-points, further k-points of its own for the field's response, spin-polarised): 19 min on 32 vCPUs (Intel Xeon).", "PBEsol+U single point (63 atoms, 18 k-points, spin-polarised): 26 s on 16 vCPUs (Intel Xeon).", "PBEsol+U relaxation, 3 runs (63 atoms, spin-polarised): from 28 s (18 k-points, 2 steps) to 93 s (18 k-points, 17 steps) on 16 vCPUs, summing to 2.6 min.", "PBEsol+U single point with band energies, 2 runs (63 atoms, 72 k-points, spin-polarised): 30 s (bands at 51 k-points) and 2.0 min (bands at 83 k-points) on 16 vCPUs.", "PBEsol+U DFPT Γ-point phonons, permittivity and Born charges with their ground state (63 atoms, 24 k-points, further k-points of its own for the field's response, spin-polarised): 9.0 min on 16 vCPUs (Intel Xeon).", "Together these used 246 vCPU-hours."]}}